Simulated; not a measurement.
{"formula": "Ba5B4TeO14", "space_group": "P4/mnc", "property": "large polarons", "method": {"name": "r²SCAN, by Fröhlich's model and Feynman's solution of it, from the band masses, the Born charges and the vibrations at Γ", "program": "dft", "known_error": "In our tests on six simple semiconductors and halides, the electrons' coupling lay within 20% of the value that follows from measurements in five (listed by Devreese, arXiv:cond-mat/0004497) and was half of it in CuCl (whose measured phonon we took from memory), and holes, edges of d or f bands and compounds of Pb, Bi or Po weren't tested."}, "notes": ["Spin–orbit coupling is left out. Where an edge is made of the levels of Te, other than s levels, it can change that carrier's mass severalfold, and the other values change with the mass.", "Masses are in electron masses, at the polar phonons' energy from each band edge, and α is the Fröhlich coupling. The model leaves out short-range forces, which can trap a carrier whatever its α.", "The remaining notes are on the crystal's structure and ground state.", "The gap in r²SCAN is typically 20 to 30% too narrow, by our tests."], "caution": "Some of these results are doubtful; see the notes after them.", "values": {"electron_frohlich_coupling": 4.37, "electron_polaron_binding_meV": 200, "electron_polaron_mass_m_e": 2.9, "hole_frohlich_coupling": 10.4, "hole_polaron_binding_meV": null, "hole_polaron_mass_m_e": null, "mean_longitudinal_polar_phonon_meV": 43}, "structure": {"cell": {"a": 7.951, "c": 10.875}, "sites": [["Ba", "2a", 0, 0, 0], ["Ba", "8g", 0.1645, 0.6645, 0.25], ["B", "8h", 0.1494, 0.3721, 0], ["Te", "2b", 0, 0, 0.5], ["O", "4e", 0, 0, 0.3263], ["O", "8h", 0.2525, 0.5219, 0], ["O", "16i", 0.103, 0.3069, 0.1098]], "relaxed_in": "r²SCAN", "starting_structure": "a guess, made by putting other elements into another crystal's structure, and relaxing or resizing it with learned potentials"}, "ground_state": {"method": "r²SCAN", "program": "dft", "energy_above_hull_meV_per_atom": 0, "magnetic_order": "none"}, "notes_on_the_results": {"notes": ["ε∞ is 3.24 and ε₀ is 13.1, and 1/ε∞ − 1/ε₀, as a mean over directions, is 0.232. The longitudinal polar modes that screen most lie between 16 and 149 meV. One mean stands for them only roughly.", "Electrons, at Γ: the conductivity mass is 0.96, and α uses ⟨√m⟩² = 0.95. Summed over the polar modes, α is 4.37, and with a mean phonon of 43 meV the length √(ħ/2mω) is 9.7 Å. The polaron is bound by 200 meV, and its mass is 2.9.", "Holes, at M: the conductivity mass is 4.6, and α uses ⟨√m⟩² = 5.3, over 2 bands. Summed over the polar modes, α is 10.41, and with a mean phonon of 43 meV the length √(ħ/2mω) is 4.1 Å. The polaron is bound by 613 meV, and its mass is 1500. With the band's anisotropy, the coupling adds to the polaron's mass, to first order, as α = 17.15 would in a round band. The bands' mixing, which is left out, would make the polaron heavier. By direction and band, the masses run from about 1.2 to 29 or more, so one mass stands for them only roughly. The polaron's binding and mass count as no value, since so strongly coupled a carrier may well trap itself and hop, which a large polaron's model doesn't describe. Many carriers would lie further from the edge than the band was followed, so the conductivity mass and the polaron's mass are rough.", "Each band within 0.12 eV of an edge is calculated out to 0.4 Å⁻¹ from it, and interpolated smoothly between the calculated directions. The conductivity mass is from the carriers' mean squared speed in those bands, by Boltzmann's weights. Their kT is set to two fifths of the phonons' energy, so that a parabolic band's current would be carried at that energy.", "For the coupling and the range of masses, a band is taken as a parabola in each direction, which understates α and the polaron's mass where it flattens further out. Where it doesn't reach the phonons' energy, the parabola is fitted where it comes nearest to that, and is rough. In the coupling, a split-off band counts by its Boltzmann factor at 300 K, or is left out if it's over 0.04 eV away and flat in some direction. A polaron's mass is the conductivity mass times the factor that Feynman's whole solution gives for the ellipsoid that best fits its band.", "The lowest vibration at Γ, at 13 cm⁻¹, is too near zero to tell whether the crystal would distort."]}, "run_times": {"this_property": ["r²SCAN DFPT Γ-point phonons, permittivity and Born charges with their ground state (48 atoms, 3×3×3 k-mesh, further k-points of its own for the field's response): 2.0 min on 16 vCPUs (AMD EPYC).", "r²SCAN single point with band energies, 2 runs (48 atoms, 3×3×3 k-mesh, bands at 49 k-points): 37 to 51 s each on 16 vCPUs (Intel Xeon).", "Together these used 56 vCPU-minutes."]}}